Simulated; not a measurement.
{"formula": "Sc2Co", "space_group": "I4/mcm", "property": "relaxed structure and ground state", "method": {"name": "optB88-vdW", "program": "VASP 6.6.1", "in_general": "The crystal is relaxed with density functional theory in VASP, a plane-wave PAW code, using optB88-vdW, a nonlocal van der Waals functional, with spin. DFT starts from a learned potential's guess (PET-MAD or PET-OMat) where that lies near the starting structure, and from the starting structure too where the guess goes far. A few collinear magnetic orders are tried wherever a moment survives, and the relaxation keeps the starting symmetry unless such an order lowers it. All this is at 0 K, for perfectly ordered crystals, without zero-point energy, spin–orbit coupling or a Hubbard U. VASP gives the energies, forces and stresses, and our own optimiser moves the atoms and the cell, with the stress corrected for the finite cutoff."}, "values": {"volume_Å3_per_atom": 18.25, "density_g_per_cm3": 4.52, "formation_energy_eV_per_atom": -0.312, "band_gap_eV": 0.0, "magnetic_order": "none"}, "structure": {"cell": {"a": 6.241, "c": 5.622}, "sites": [["Sc", "8h", 0.1785, 0.6785, 0], ["Co", "4a", 0, 0, 0.25]], "relaxed_in": "optB88-vdW", "starting_structure": "a measured one from the Crystallography Open Database", "before_relaxation": {"space_group": "I4/mcm", "cell": {"a": 6.377, "c": 5.618}, "sites": [["Sc", "8h", 0.1744, 0.6744, 0], ["Co", "4a", 0, 0, 0.25]]}}, "measured": ["Measured at an unlisted temperature: a = 6.377 Å and c = 5.618 Å (Havinga et al., Journal of the Less-Common Metals 27, 169, 1972; COD 1524513). The relaxed volume is 4.2% smaller. In the measured cell, the relaxed fractional coordinates put every atom within 0.04 Å of its measured place."], "notes_on_the_results": {"notes": ["Relaxed Sc₂Co: space group I4/mcm, 6 atoms in the primitive cell, 18.25 Å³ per atom, 4.52 g/cm³", "Neighbours: Sc has 4 Co at 2.69 Å and 11 Sc at 3.08 to 3.59 Å. Co has 8 Sc at 2.69 Å and 2 Co at 2.81 Å.", "Formation energy: −0.312 eV per atom, from hcp Sc (space group P6_3/mmc) and ferromagnetic hcp Co (space group P6_3/mmc).", "Magnetism: no moments. No lower state came from starting with parallel or opposed spins.", "Band gap (optB88-vdW): none, so it is a metal. The density of states at the Fermi level, averaged over about 0.1 eV, is 1.31 per eV per atom."]}, "run_times": {"this_calculation": ["VASP, optB88-vdW single point, 16 runs: from 47 s (6 atoms, 45 k-points, spin-polarised, light settings) to 6.5 min (12 atoms, 108 k-points, spin-polarised, light settings) on 16 vCPUs, summing to 41 min.", "The learned potential PET-OMat, finite-difference Hessian to precondition DFT's relaxation, 2 runs (6 atoms): 7 to 10 s each on 4 vCPUs (AMD EPYC).", "VASP, optB88-vdW relaxation, 2 runs (6 atoms): 5.6 min (192 k-points, 4 steps) and 5.9 min (8×8×8 k-mesh, 3 steps) on 16 vCPUs (AMD EPYC).", "VASP, optB88-vdW single point with band energies (6 atoms, 8×8×8 k-mesh, bands at 106 k-points): 2.7 min on 16 vCPUs (AMD EPYC).", "Together these used 15 vCPU-hours."]}}